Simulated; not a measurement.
{"case": "Y in place of Ti at the interface of C49-TiSi₂(010) on Si(001)", "method": "The results below are calculated by density functional theory, and not measured. Each follows the name of its functional. The learned potential PET-MAD relaxed 170 starting structures. From its lowest and undistorted sites, r²SCAN in our DFT code (PAW, 500 eV, Gaussian smearing of 0.1 eV) relaxed 14 to 0.02 eV/Å on a shifted 3×3 k-mesh, and gave the listed sites' values on 6×6. The slab has a dipole correction. Its two ends are held, at the distance that PET-MAD's relaxation or else the clean cell gave, unless r²SCAN's stress across it was over 0.3 GPa and so reset that. HSE06, also in our DFT code, ran on the whole cell at r²SCAN's structures. Its value is its difference from r²SCAN on 4×4, added to r²SCAN's. Taking that on 3×3 instead moves the energies and shifts that are given by up to 0.02 eV. For 3 of HSE06's sites our DFT code warned that a state with a gap or unpaired electrons might lie lower, which wasn't pursued. Band edges are the bulk crystal's in the same functional, placed in the cell by the potential at its atoms. For the lower density, only each region's lowest site, and any undistorted rival of a distorted one, were relaxed again by r²SCAN in a wider cell, with spin where they had it and values on 3×3. The meshes leave a change of under about 0.03 eV between the densities unresolved. A site has spin only where a moment is given. Nothing has spin–orbit coupling.", "check_against_measurements": "This method failed its check against measurements: r²SCAN missed 14 segregation and partition energies at silicides and germanides by 0.46 eV (root mean square), against 0.28 eV for guessing zero, though nearly all of those rest on one study each and about half weren't at equilibrium. Its shifts at the lowest site missed 22 measured changes in the effective barrier, mostly at unknown densities of dopant, by 0.26 eV, against 0.29 eV for guessing no change, and had the right sign for only 11 of the 15 that were 0.1 eV or more. No measurement tested the segregation energy from the semiconductor's interior, which site is lowest, the barriers themselves, or any value in HSE06 or at the lower density.", "numerical_checks": "In 24 cases at contacts, r²SCAN single points in VASP came within 0.08 eV of our DFT code's for one segregation energy each and any shift, and a finer k-mesh moved those by up to 0.04 eV. A longer search found no lower site for that energy but for a form of Se in Si that only a dense sheet can take. A slab thinner by a fifth moved four dopants' energies at one contact by up to 0.07 eV from the semiconductor's interior and 0.13 eV from the metal's.", "limits": "This is one ordered interface at 0 K, with one dopant atom in each cell. It has no steps, dislocations, vacancies, clusters or second phases, which can dominate a real sample, and nothing tests whether so much of the dopant would dissolve.", "interface": "Calculated figures here are r²SCAN's, unless another method is named. C49-TiSi₂ (space group Cmcm, with a = 3.53, b = 13.52 and c = 3.57 Å before straining) is laid with its (010) face on Si(001), and its [0 0 1] direction along the semiconductor's [1 3 0]. The semiconductor has r²SCAN's own lattice, and the contact is strained to fit it, by −3.4% along that direction and −2.4% across it. That leaves it under a mean compression of 8.3 GPa, which a relaxed film lacks. That stress raises a dopant's energy inside the contact by about 0.26 eV for each 5 Å³ that it adds, and does the opposite for one that shrinks the crystal. This orientation was picked because it fits a small cell, and needn't be the one in which a real film grows. The Si ends in a plane of 4 Si, with 1 bond between those atoms. The next plane has 5 Si, and the one over it 5 Ti. The bonds from the semiconductor to the contact, up to 1.2 times the sum of the covalent radii, are 6 Si–Si of 2.36 to 2.56 Å and 4 Si–Ti of 2.67 to 2.79 Å. The slab has 29 Å of the semiconductor under 17 Å of the contact. The contact's far face is held on the strained crystal's sites, and is bare. Hydrogen closes every bond of the semiconductor's far face. The learned potential PET-MAD searched over where each crystal ends and how the two lie, with single atoms of Ti and Si added or removed, and r²SCAN relaxed 10 of its lowest structures. The lowest of those was taken. Short anneals with that potential then found no lower arrangement of the same atoms, and in r²SCAN another is only 0.10 eV higher. The search may have missed a lower structure, and kept only abrupt ones, so any mixing or further reaction of the two crystals is left out. The structure wasn't compared with a measured one.", "definitions": "The segregation energy is that of the cell with Y on the lowest site found at the interface, less that with it on the lowest found in one side's interior, both in place of Ti. It is negative where the dopant prefers the interface, which reaches from about 2.9 Å under the boundary to 4.7 Å over it. The boundary is the height at which Si, below, meets C49-TiSi₂. The energies in sites count from that lowest site at the interface. Every cell is neutral and has one dopant, so in an interior too the dopants form a sheet. Its carriers can pass to the other side, 1 to 2 nm away, so that reference isn't a bulk crystal's at a set Fermi level. The shift is the doped cell's barrier for electrons less the clean cell's, from the electrostatic potential at the deep atoms of each side, so that it includes any band bending in the first 1 to 2 nm. The barrier for holes changes by as much the other way. A barrier lies between the Fermi level and a band edge of bulk Si, and is negative where the Fermi level is in that band. Y was also tried in place of Si or as an interstitial, with DFT only where the potential put that near the lowest. Sites that replace different atoms are compared at the chemical potentials that the crystals Si and TiSi₂ set.", "warnings": ["Some of these results are doubtful; see the notes after them."], "dopant_density_in_1e14_per_cm2": 1.69, "segregation_energy_eV": {"from the interior of C49-TiSi₂": {"r2SCAN": -1.63, "HSE06": -1.6}}, "electron_barrier_shift_eV": {"r2SCAN": -0.04, "HSE06": -0.04}, "lowest_site_at_the_interface": {"relaxed_in": "r2SCAN", "place": "the second atomic layer of C49-TiSi₂", "sort": "in place of Ti", "height_over_the_boundary_A": 1.2, "neighbours": "10 Si at 2.74 to 3.24 Å and 4 Ti at 3.31 to 3.57 Å", "replaces_atom": 101, "moved_off_that_site_A": 0.5, "largest_move_of_another_atom_A": 0.9}, "barriers_eV": {"r2SCAN": {"clean": {"for electrons": 0.4, "for holes": 0.38}, "doped": {"for electrons": 0.36, "for holes": 0.42}}, "HSE06": {"clean": {"for electrons": 0.53, "for holes": 0.62}, "doped": {"for electrons": 0.49, "for holes": 0.66}}}, "at_a_lower_density_in_r2SCAN": {"dopant_density_in_1e14_per_cm2": 0.84, "segregation_energy_eV": {"from the interior of C49-TiSi₂": -1.79}, "electron_barrier_shift_eV": 0.0, "neighbours_at_the_interface": "11 Si at 2.74 to 3.61 Å and 4 Ti at 3.39 to 3.64 Å"}, "over_all_sorts_of_site_in_r2SCAN": {"lowest_sort": {"at the interface": "in place of Ti", "inside Si": "as an interstitial", "inside C49-TiSi₂": "in place of Ti"}, "segregation_energy_eV": {"from the interior of Si": -4.22, "from the interior of C49-TiSi₂": -1.63}, "electron_barrier_shift_eV": -0.04}, "sites": [{"relaxed_in": "r2SCAN", "place": "the interior of Si", "sort": "as an interstitial", "height_over_the_boundary_A": -13.1, "neighbours": "10 Si at 2.58 to 2.88 Å", "counts_as_the_interface": false, "energy_eV": {"r2SCAN": 4.22}, "raises_the_upper_ends_levels_against_the_lowers_by_eV": {"r2SCAN": 0.28}}, {"relaxed_in": "r2SCAN", "place": "the second atomic layer of C49-TiSi₂", "sort": "in place of Ti", "height_over_the_boundary_A": 1.2, "neighbours": "10 Si at 2.74 to 3.24 Å and 4 Ti at 3.31 to 3.57 Å", "replaces_atom": 101, "moved_off_that_site_A": 0.5, "largest_move_of_another_atom_A": 0.9, "counts_as_the_interface": true, "energy_eV": {"r2SCAN": 0.0, "HSE06": 0.0}, "electron_barrier_shift_eV": {"r2SCAN": -0.04, "HSE06": -0.04}}, {"relaxed_in": "r2SCAN", "place": "the second atomic layer of C49-TiSi₂", "sort": "in place of Ti", "height_over_the_boundary_A": 1.3, "neighbours": "10 Si at 2.90 to 3.05 Å and 4 Ti at 3.52 to 3.53 Å", "replaces_atom": 121, "largest_move_of_another_atom_A": 0.6, "counts_as_the_interface": true, "energy_eV": {"r2SCAN": 0.09, "HSE06": 0.33}, "electron_barrier_shift_eV": {"r2SCAN": 0.03, "HSE06": 0.04}}, {"relaxed_in": "r2SCAN", "place": "the second atomic layer of C49-TiSi₂", "sort": "in place of Ti", "height_over_the_boundary_A": 1.4, "neighbours": "9 Si at 2.67 to 2.96 Å and 4 Ti at 3.29 to 3.64 Å", "replaces_atom": 106, "largest_move_of_another_atom_A": 0.9, "counts_as_the_interface": true, "energy_eV": {"r2SCAN": 0.79}, "electron_barrier_shift_eV": {"r2SCAN": 0.01}}, {"relaxed_in": "r2SCAN", "place": "the interior of C49-TiSi₂", "sort": "in place of Ti", "height_over_the_boundary_A": 8.6, "neighbours": "10 Si at 2.64 to 2.90 Å and 6 Ti at 3.38 to 3.43 Å", "replaces_atom": 127, "counts_as_the_interface": false, "energy_eV": {"r2SCAN": 1.63, "HSE06": 1.6}}], "change_in_an_electrons_potential_energy": {"about": "In r²SCAN, with the dopant on that lowest site: the median over the other atoms in slices of 4 Å, against the deep atoms of Si.", "height_over_the_boundary_A": [-29, -26, -23, -19, -14, -10, -6, -2, 3, 7, 10, 14, 17], "eV": [0.0, 0.0, 0.0, 0.0, 0.0, 0.0, -0.01, -0.06, 0.02, 0.03, 0.04, 0.04, 0.04]}, "structures": {"about": "Cartesian positions in Å, both relaxed in r²SCAN. The doped one has the lowest site at the interface, and began from PET-MAD's relaxed structure. Atoms count from 1.", "cell": [[7.6993, 0.0, 0.0], [0.0, 7.6993, 0.0], [0.0, 0.0, 61.1547]], "boundary_z": 37.22, "held_atoms": [1, 2, 9, 10, 17, 18, 25, 26, 33, 34, 35, 36, 37, 38, 39, 40, 141, 143, 144, 149, 151, 152, 157, 159, 160, 165, 167, 168, 173, 175, 176], "clean": ["Si 3.557 3.854 7.873", "Si 3.905 5.779 9.159", "Si 5.825 1.930 10.520", "Si 5.788 3.855 11.880", "Si 0.014 0.005 13.240", "Si 0.016 1.930 14.601", "Si 1.941 5.780 15.962", "Si 1.941 0.005 17.323", "Si 3.558 0.004 7.873", "Si 3.905 1.929 9.159", "Si 5.825 5.779 10.520", "Si 5.788 0.005 11.880", "Si 0.014 3.855 13.240", "Si 0.016 5.780 14.601", "Si 1.941 1.930 15.962", "Si 1.941 3.856 17.323", "Si 7.406 3.855 7.877", "Si 0.056 5.780 9.162", "Si 1.976 1.930 10.520", "Si 1.939 3.855 11.880", "Si 3.864 0.005 13.241", "Si 3.866 1.930 14.602", "Si 5.791 5.780 15.963", "Si 5.791 0.006 17.325", "Si 7.405 0.005 7.877", "Si 0.055 1.930 9.162", "Si 1.977 5.780 10.520", "Si 1.939 0.005 11.880", "Si 3.864 3.855 13.241", "Si 3.866 5.780 14.602", "Si 5.791 1.930 15.963", "Si 5.791 3.855 17.325", "H 2.084 3.853 7.670", "H 4.124 3.854 6.500", "H 2.085 0.004 7.669", "H 4.125 0.004 6.500", "H 0.270 3.855 6.503", "H 5.932 3.857 7.678", "H 5.931 0.006 7.679", "H 0.269 0.005 6.503", "Si 3.865 3.856 18.685", "Si 3.865 5.781 20.047", "Si 5.790 1.931 21.404", "Si 5.790 3.855 22.765", "Si 0.012 0.007 24.131", "Si 0.013 1.932 25.493", "Si 1.941 5.781 26.832", "Si 1.935 7.697 28.195", "Si 3.852 3.857 29.578", "Si 3.865 0.006 18.685", "Si 3.864 1.931 20.046", "Si 5.791 5.781 21.406", "Si 5.791 0.008 22.765", "Si 0.011 3.855 24.130", "Si 0.007 5.780 25.491", "Si 1.941 1.932 26.847", "Si 1.947 3.865 28.195", "Si 3.840 0.003 29.572", "Si 0.017 3.856 18.685", "Si 0.017 5.780 20.047", "Si 1.941 1.931 21.411", "Si 1.941 3.857 22.774", "Si 3.871 0.007 24.130", "Si 3.869 1.931 25.493", "Si 5.791 5.781 26.871", "Si 5.788 0.012 28.233", "Si 0.042 3.861 29.572", "Si 0.017 0.006 18.685", "Si 0.018 1.931 20.046", "Si 1.941 5.781 21.410", "Si 1.941 0.006 22.774", "Si 3.869 3.856 24.131", "Si 3.875 5.782 25.491", "Si 5.791 1.931 26.862", "Si 5.794 3.851 28.233", "Si 0.031 0.006 29.578", "Si 3.858 5.783 30.941", "Si 5.791 1.932 32.186", "Si 5.746 3.801 33.576", "Si 7.690 7.697 35.047", "Si 0.005 1.911 36.420", "Si 3.450 6.584 38.231", "Si 3.818 1.926 30.931", "Si 5.791 5.782 32.290", "Si 5.836 0.063 33.577", "Si 7.598 3.819 35.003", "Si 7.041 5.776 36.259", "Si 1.941 1.935 37.767", "Si 0.025 5.780 30.941", "Si 1.941 1.932 32.390", "Si 1.907 3.900 33.739", "Si 3.984 0.047 35.004", "Si 3.878 1.955 36.421", "Si 6.501 0.504 38.177", "Si 0.065 1.937 30.931", "Si 1.941 5.782 32.319", "Si 1.975 7.664 33.739", "Si 3.892 3.867 35.048", "Si 4.540 5.789 36.260", "Si 5.080 3.367 38.178", "Ti 1.166 7.320 38.961", "Ti 6.557 0.385 42.940", "Si 1.170 7.319 43.556", "Si 7.329 6.559 40.881", "Si 0.401 1.165 40.927", "Ti 4.208 1.212 38.957", "Ti 1.941 1.936 42.971", "Si 4.256 1.167 43.559", "Si 2.696 0.401 40.921", "Si 3.481 2.706 40.927", "Ti 2.716 4.250 38.961", "Ti 0.389 5.016 42.934", "Si 2.711 4.252 43.556", "Si 1.185 3.470 40.921", "Si 1.941 5.785 40.912", "Ti 7.373 2.658 38.957", "Ti 5.024 3.486 42.940", "Si 7.325 2.704 43.559", "Si 5.790 1.936 40.916", "Si 6.557 4.242 40.883", "Ti 5.791 5.785 38.748", "Ti 3.493 6.555 42.934", "Si 5.790 5.785 43.573", "Si 4.252 5.012 40.881", "Si 5.024 7.328 40.883", "Si 0.433 4.986 38.231", "Ti 2.710 0.396 45.803", "Si 0.400 1.162 45.160", "Ti 5.790 1.936 45.805", "Si 3.481 2.709 45.160", "Ti 4.252 5.016 45.806", "Si 1.941 5.785 45.165", "Ti 1.171 3.476 45.803", "Si 6.561 4.243 45.169", "Ti 7.329 6.555 45.806", "Si 5.020 7.327 45.169", "Ti 0.401 1.166 49.816", "Si 2.710 0.396 50.507", "Si 1.171 7.326 47.814", "Si 1.941 1.936 47.817", "Ti 4.250 1.166 52.649", "Si 1.941 1.936 52.151", "Si 2.711 0.397 54.654", "Si 3.480 2.706 54.655", "Ti 3.481 2.706 49.816", "Si 5.790 1.936 50.507", "Si 4.251 1.166 47.815", "Si 5.020 3.476 47.819", "Ti 7.330 2.706 52.649", "Si 5.020 3.476 52.151", "Si 5.790 1.936 54.654", "Si 6.560 4.246 54.655", "Ti 1.941 5.786 49.816", "Si 4.250 5.016 50.507", "Si 2.710 4.246 47.814", "Si 3.480 6.557 47.819", "Ti 5.790 5.786 52.649", "Si 3.481 6.556 52.150", "Si 4.250 5.016 54.654", "Si 5.020 7.326 54.655", "Ti 6.560 4.246 49.818", "Si 1.171 3.476 50.507", "Si 7.330 2.706 47.815", "Si 0.401 5.015 47.819", "Ti 2.710 4.246 52.649", "Si 0.401 5.016 52.150", "Si 1.171 3.476 54.654", "Si 1.941 5.786 54.655", "Ti 5.021 7.326 49.818", "Si 7.330 6.556 50.507", "Si 5.790 5.786 47.816", "Si 6.561 0.396 47.819", "Ti 1.171 7.326 52.649", "Si 6.560 0.396 52.151", "Si 7.330 6.556 54.654", "Si 0.401 1.166 54.655"], "doped": ["Si 3.557 3.854 7.720", "Si 3.905 5.779 9.006", "Si 5.829 1.920 10.367", "Si 5.811 3.842 11.727", "Si 0.041 -0.015 13.088", "Si 0.058 1.907 14.449", "Si 1.988 5.749 15.810", "Si 2.002 -0.029 17.172", "Si 3.558 0.004 7.720", "Si 3.905 1.929 9.006", "Si 5.830 5.769 10.367", "Si 5.811 -0.008 11.727", "Si 0.041 3.834 13.088", "Si 0.058 5.756 14.449", "Si 1.988 1.899 15.810", "Si 2.002 3.821 17.171", "Si 7.406 3.855 7.724", "Si 0.056 5.780 9.009", "Si 1.981 1.920 10.367", "Si 1.962 3.842 11.727", "Si 3.891 -0.015 13.088", "Si 3.908 1.907 14.450", "Si 5.837 5.749 15.811", "Si 5.852 -0.028 17.173", "Si 7.405 0.005 7.724", "Si 0.055 1.930 9.008", "Si 1.981 5.770 10.367", "Si 1.962 -0.007 11.727", "Si 3.891 3.834 13.089", "Si 3.908 5.757 14.449", "Si 5.837 1.899 15.811", "Si 5.852 3.821 17.173", "H 2.084 3.853 7.517", "H 4.124 3.854 6.347", "H 2.085 0.004 7.516", "H 4.125 0.004 6.347", "H 0.270 3.855 6.350", "H 5.932 3.857 7.525", "H 5.931 0.006 7.526", "H 0.269 0.005 6.350", "Si 3.931 3.813 18.534", "Si 3.945 5.735 19.896", "Si 5.876 1.879 21.254", "Si 5.890 3.800 22.615", "Si 0.118 -0.057 23.980", "Si 0.133 1.865 25.343", "Si 2.067 5.711 26.686", "Si 2.076 7.627 28.048", "Si 4.000 3.776 29.431", "Si 3.931 -0.036 18.534", "Si 3.945 1.886 19.896", "Si 5.876 5.728 21.255", "Si 5.892 -0.048 22.614", "Si 0.116 3.793 23.982", "Si 0.127 5.716 25.343", "Si 2.067 1.861 26.697", "Si 2.087 3.790 28.048", "Si 3.984 -0.072 29.430", "Si 0.083 3.813 18.533", "Si 0.097 5.735 19.895", "Si 2.026 1.879 21.260", "Si 2.040 3.801 22.624", "Si 3.974 -0.058 23.976", "Si 3.988 1.862 25.339", "Si 5.913 5.708 26.720", "Si 5.927 -0.067 28.088", "Si 0.173 3.766 29.407", "Si 0.083 -0.036 18.534", "Si 0.098 1.886 19.895", "Si 2.026 5.727 21.258", "Si 2.040 -0.051 22.620", "Si 3.974 3.792 23.981", "Si 3.993 5.717 25.340", "Si 5.912 1.850 26.707", "Si 5.926 3.768 28.071", "Si 0.178 -0.082 29.432", "Si 4.018 5.702 30.792", "Si 5.960 1.861 32.058", "Si 5.929 3.748 33.430", "Si 7.884 7.656 34.913", "Si 0.118 1.931 36.256", "Si 3.591 6.571 38.013", "Si 3.981 1.850 30.796", "Si 5.962 5.718 32.138", "Si 5.999 -0.011 33.451", "Si 7.781 3.831 34.865", "Si 7.114 5.775 36.162", "Si 2.112 2.339 37.495", "Si 0.177 5.673 30.776", "Si 2.094 1.834 32.239", "Si 2.115 3.780 33.629", "Si 4.080 -0.162 34.779", "Si 4.016 1.681 36.195", "Si 5.996 0.903 37.425", "Si 0.216 1.852 30.780", "Si 2.093 5.634 32.150", "Si 2.097 7.524 33.523", "Si 4.118 3.698 34.937", "Si 4.677 5.663 36.118", "Si 5.027 3.460 38.516", "Y 1.020 7.426 38.443", "Ti 6.522 0.403 42.936", "Si 1.132 7.337 43.574", "Si 7.274 6.581 40.860", "Si 0.346 1.182 40.916", "Ti 4.071 1.248 38.953", "Ti 1.894 1.948 42.959", "Si 4.215 1.185 43.556", "Si 2.639 0.417 40.912", "Si 3.417 2.742 40.953", "Ti 2.716 4.329 38.965", "Ti 0.358 5.044 42.933", "Si 2.671 4.267 43.549", "Si 1.125 3.501 40.902", "Si 1.888 5.822 40.903", "Ti 7.262 2.655 38.984", "Ti 4.985 3.503 42.948", "Si 7.289 2.723 43.553", "Si 5.723 1.955 40.942", "Si 6.518 4.262 40.911", "Ti 5.788 5.787 38.799", "Ti 3.439 6.582 42.934", "Si 5.752 5.804 43.567", "Si 4.228 5.046 40.923", "Si 4.967 7.349 40.859", "Si 0.455 4.738 38.020", "Ti 2.681 0.411 45.802", "Si 0.366 1.184 45.166", "Ti 5.761 1.952 45.804", "Si 3.450 2.724 45.159", "Ti 4.224 5.028 45.804", "Si 1.913 5.797 45.168", "Ti 1.142 3.487 45.801", "Si 6.532 4.261 45.166", "Ti 7.302 6.569 45.803", "Si 4.988 7.344 45.170", "Ti 0.389 1.172 49.814", "Si 2.701 0.399 50.505", "Si 1.150 7.336 47.812", "Si 1.920 1.945 47.820", "Ti 4.250 1.166 52.649", "Si 1.938 1.938 52.147", "Si 2.711 0.397 54.654", "Si 3.480 2.706 54.655", "Ti 3.468 2.712 49.816", "Si 5.781 1.939 50.505", "Si 4.230 1.177 47.813", "Si 5.000 3.486 47.821", "Ti 7.330 2.706 52.649", "Si 5.018 3.478 52.148", "Si 5.790 1.936 54.654", "Si 6.560 4.246 54.655", "Ti 1.927 5.792 49.814", "Si 4.241 5.020 50.505", "Si 2.692 4.255 47.813", "Si 3.461 6.566 47.820", "Ti 5.790 5.786 52.649", "Si 3.479 6.558 52.148", "Si 4.250 5.016 54.654", "Si 5.020 7.326 54.655", "Ti 6.547 4.251 49.815", "Si 1.161 3.479 50.504", "Si 7.309 2.715 47.814", "Si 0.381 5.025 47.820", "Ti 2.710 4.246 52.649", "Si 0.398 5.018 52.148", "Si 1.171 3.476 54.654", "Si 1.941 5.786 54.655", "Ti 5.008 7.332 49.814", "Si 7.320 6.559 50.504", "Si 5.770 5.795 47.813", "Si 6.539 0.407 47.822", "Ti 1.171 7.326 52.649", "Si 6.558 0.398 52.148", "Si 7.330 6.556 54.654", "Si 0.401 1.166 54.655"]}, "notes_on_the_results": {"warnings": ["In r²SCAN the fit leaves C49-TiSi₂ under a mean pressure of 8.3 GPa, which can move a misfitting dopant's energy there by tenths of an eV from a relaxed film's.", "In r²SCAN the segregation energy from C49-TiSi₂ changes by −0.16 eV at the lower density, so the main value isn't a lone dopant's."]}, "run_times": ["r²SCAN relaxation in our DFT code, 27 runs (176 to 352 atoms): 179 to 744 s each on 16 vCPUs (AMD EPYC).", "search of the dopant's sites with the learned potential PET-MAD (176 atoms): 857 s on 16 vCPUs (AMD EPYC).", "r²SCAN single point in our DFT code, 18 runs (2 to 352 atoms): 3 to 510 s each on 16 vCPUs (AMD EPYC, Intel Xeon).", "HSE06 single point in our DFT code, 4 runs (176 atoms): 405 to 773 s each on 60 vCPUs (AMD EPYC, Intel Xeon).", "HSE06 single point in our DFT code, 4 runs (176 atoms): 279 to 357 s each on 32 vCPUs (AMD EPYC).", "r²SCAN single point in our DFT code, 2 runs (352 atoms): 346 to 384 s each on 32 vCPUs (AMD EPYC).", "r²SCAN band edges of a bulk crystal in our DFT code, 2 runs (2 atoms): 5 s each on 16 vCPUs (AMD EPYC).", "HSE06 band edges of a bulk crystal in our DFT code (2 atoms): 7 s on 16 vCPUs (AMD EPYC)."]}